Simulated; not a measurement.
{"formula": "Ag2CuPSe4", "space_group": "I-4", "property": "surface energy and band edges", "of": {"face": "(1 0 1)", "terminations": ["half a plane of Ag, with Se at 0.91 Å and Cu at 1.29 Å beneath it as cut", "half a plane of Ag, with Se at 0.74 Å beneath it as cut"]}, "method": {"name": "r²SCAN on a slab", "program": "dft"}, "notes": ["The cut leaves half of one plane on each side, and a face that ends in a whole plane can have very different values.", "The cut breaks 8.3 Ag–Se (2.63 to 2.70 Å) and 2.8 Cu–Se (2.39 Å) bonds per nm², for the two new faces together.", "The slab's two sides differ, so its energy and stress are their means, and any pair of numbers is in the order of the terminations.", "The slab is bare and stoichiometric. A learned potential (PET-OMat) chose its cut and starting positions, from which r²SCAN relaxed it, with its middle held.", "The remaining notes are on the crystal's structure and ground state.", "r²SCAN puts Cu's and Ag's filled d levels too high, so such a compound's gap is typically 0.6 to 1.1 eV too narrow, and can close."], "caution": "Some of these results are doubtful; see the notes after them.", "values": {"mean_surface_energy_J_per_m2": null, "ionisation_energy_eV": null, "electron_affinity_eV": null}, "structure": {"cell": {"a": 5.94, "c": 10.575}, "sites": [["Ag", "2a", 0, 0, 0], ["Ag", "2c", 0, 0.5, 0.25], ["Cu", "2b", 0, 0, 0.5], ["P", "2d", 0, 0.5, 0.75], ["Se", "8g", 0.202, 0.2648, 0.6273]], "relaxed_in": "r²SCAN", "starting_structure": "a calculated one from the Alexandria database", "slab": {"atoms": 48, "thickness_A": 15.5, "surface_cell": {"a": 6.75, "b": 10.78, "gamma": 98.1}}}, "ground_state": {"method": "r²SCAN", "program": "dft", "energy_above_hull_meV_per_atom": 13, "magnetic_order": "none"}, "notes_on_the_results": {"notes": ["More than 3.5 Å below the face, neighbouring atoms move 0.5 Å against each other as the slab relaxes, so it may no longer be a piece of this crystal. So its figures are unreliable, and none is given as a value."], "on_the_method": {"known_error": "None applies, since it gives no value."}}, "run_times": {"this_property": ["The learned potential PET-OMat, first guess at the structure, which DFT may not use (8 atoms): 12 s on 4 vCPUs (AMD EPYC).", "The learned potential PET-OMat, screening and relaxations of candidate slabs, 3 runs (at most 128 atoms): from 69 s (1 face) to 5.9 min (14 faces) on 16 vCPUs, summing to 8.7 min.", "r²SCAN single point, 15 runs: from 23 s (24 atoms, 25 k-points, cell with vacuum) to 3.2 min (40 atoms, 64 k-points, cell with vacuum) on 16 vCPUs, summing to 23 min.", "r²SCAN single point, 6 runs: from 44 s (8 atoms, 175 k-points) to 77 s (24 atoms, 9 k-points, cell with vacuum) on 4 vCPUs (Intel Xeon), summing to 6.3 min.", "r²SCAN relaxation in a fixed cell, 7 runs (cell with vacuum): from 37 s (32 atoms, 16 k-points, 5 steps) to 3.7 min (40 atoms, 36 k-points, 6 steps) on 16 vCPUs, summing to 13 min.", "r²SCAN single point with band energies (32 atoms, 25 k-points, bands at 38 k-points, cell with vacuum): 85 s on 16 vCPUs (Intel Xeon).", "r²SCAN single point with band energies, 2 runs (8 atoms, bands at 1 k-point): 12 s (75 k-points) and 17 s (5×5×5 k-mesh) on 4 vCPUs (Intel Xeon).", "HSE06 single point with band energies (8 atoms, 75 k-points, bands at 2 k-points): 37 s on 16 vCPUs (Intel Xeon).", "HSE06 single point, 2 runs (24 atoms, 9 k-points, cell with vacuum): 1.9 to 2.2 min each on 16 vCPUs (Intel Xeon).", "Together these used 14 vCPU-hours.", "These runs were for 5 cuts of its faces together."]}}